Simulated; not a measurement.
{"formula": "Fe2VSe4", "space_group": "Cm", "property": "relaxed structure and formation energy", "method": {"name": "r²SCAN+rVV10", "program": "dft", "known_error": "On layered crystals in our tests, it missed measured formation enthalpies by 0.08 eV per atom and volumes by 1.9% on average. Its competing phases and elements may have used any of our builds. Put on one zero, their energies agreed within 0.13 meV per atom in nine of ten, but about one magnetic run in fifty ended in another state."}, "notes": ["A learned potential took the relaxation's first steps, and DFT finished it. No distortion of lower symmetry was looked for, except any that an order of spins or orbitals brings, so the crystal may be unstable against one.", "The hull is built from a list of measured and predicted phases of these elements, in the same method. Most of those were relaxed by a learned potential and then loosely by DFT, which in a few left the potential's cell as it was.", "In our tests the cohesive energies of 22 transition metals missed by 0.4 eV per atom on average, and a compound carries its elements' errors in proportion.", "The states at the Fermi level are averaged over about 0.1 eV.", "A label such as Fe1 counts that element's sites, in the structure's order.", "The formation energy is relative to ferromagnetic bcc Fe, bcc V and trigonal Se.", "Without a U, r²SCAN+rVV10 can turn an insulating sulfide or selenide with moments into a metal, as r²SCAN did GaV₄S₈ in our tests, though most such metals had no gap in HSE06 either.", "r²SCAN+rVV10 can give a metal moments that are too large, or that the real one lacks, and can choose the wrong order."], "caution": "Some of these results are doubtful; see the notes after them.", "structure": {"cell": {"a": 13.212, "b": 3.464, "c": 7.345, "beta": 118.43}, "sites": [["Fe", "2a", 0, 0, 0], ["Fe", "2a", 0.3084, 0, 0.8977], ["V", "2a", 0.6463, 0, 0.8963], ["Se", "2a", 0.1194, 0, 0.6415], ["Se", "2a", 0.4205, 0, 0.7231], ["Se", "2a", 0.6304, 0, 0.2163], ["Se", "2a", 0.8636, 0, 0.15]], "relaxed_in": "r²SCAN+rVV10", "before_relaxation": {"source": "a calculated one from the Alexandria database", "space_group": "P1", "cell": {"a": 3.353, "b": 6.546, "c": 7.506, "alpha": 69.03, "beta": 83.24, "gamma": 75.2}, "sites": [["Fe", "1a", 0, 0, 0], ["Fe", "1a", 0.3444, 0.2781, 0.0624], ["V", "1a", 0.6821, 0.5908, 0.0858], ["Se", "1a", 0.2128, 0.4031, 0.3237], ["Se", "1a", 0.4899, 0.8888, 0.2511], ["Se", "1a", 0.5905, 0.9255, 0.7984], ["Se", "1a", 0.8417, 0.4062, 0.8281]]}}, "values": {"formation_energy_eV_per_atom": -0.518, "energy_above_hull_meV_per_atom": 97, "cohesive_energy_eV_per_atom": 4.17, "band_gap_eV": 0.0, "states_at_fermi_level_per_eV_per_atom": 0.48, "unenhanced_sommerfeld_coefficient_mJ_per_K2_per_mol_of_atoms": 1.12, "density_g_per_cm3": 5.38, "volume_Å3_per_atom": 21.11, "magnetic_order": "antiferromagnetic", "kind_of_order_is_decided_in_this_method": true, "net_moment_μB_per_formula_unit": 0.0, "dimensions_of_bonding": 2, "is_polar": true, "nearest_neighbours_Å": {"Fe–Se": 2.3, "V–Se": 2.45}, "neighbours": {"Fe1": "5 Se (2 at 2.43, 2 at 2.49 and 1 at 2.52 Å), 2 Fe at 2.86 Å and 2 V at 2.95 Å", "Fe2": "4 Se (1 at 2.30 and 3 at 2.38 Å), 2 V at 2.75 Å and 2 Fe at 2.86 Å [FeSe₄ tetrahedron, angles 93 to 117°]", "V": "5 Se at 2.45 to 2.63 Å and 4 Fe (2 at 2.75 and 2 at 2.95 Å)", "Se1": "1 Fe at 2.30 Å and 2 V at 2.45 Å", "Se2 and Se4": "3 Fe at 2.38 to 2.52 Å and 1 V at 2.57 to 2.63 Å", "Se3": "2 Fe at 2.43 Å and 1 V at 2.46 Å"}, "shortest_distances_of_other_pairs_Å": {"V–V": 3.46}, "lowest_mixture_of_other_formulas": [{"formula": "Fe4Se5", "space_group": "P4/n", "share_of_atoms": 0.643, "formation_energy_eV_per_atom": -0.396, "structure_is_from": "our own calculations"}, {"formula": "V5Se8", "space_group": "C2/m", "share_of_atoms": 0.232, "formation_energy_eV_per_atom": -0.987, "structure_is_from": "the Materials Project"}, {"formula": "V3Se4", "space_group": "C2/m", "share_of_atoms": 0.125, "formation_energy_eV_per_atom": -1.055, "structure_is_from": "the Materials Project"}], "energy_above_that_mixture_meV_per_atom": 97}, "notes_on_the_results": {"notes": ["The crystal's relaxation began in space group P1 with 7 atoms in the primitive cell, and ended within 0.03 Å of the higher symmetry of space group Cm.", "Through its 5 Se, Fe1 shares edges with 4 Fe and 2 V, and a corner with 1 V. Through its 4 Se, Fe2 shares edges with 2 Fe and 2 V, and corners with 2 Fe (Fe–Se–Fe 93°) and 1 V. Through its 5 Se, V shares edges with 4 Fe, and corners with 2 Fe and 2 V (V–Se–V 90°).", "The strongest bonds, judged by their lengths, form layers, and the shortest contact between those is Se–Se at 3.58 Å.", "Another structure of this formula, one from the Materials Project in space group Cm too but with its atoms arranged differently, lies 55 meV per atom below the crystal. That structure has a formation energy of −0.574 eV per atom and 18.9 Å³ per atom, and is listed with 7 atoms in its primitive cell. On its own mesh of k-points, that structure's gap is 0.2 eV in r²SCAN+rVV10 (a full calculation may find another magnetic order, and a gap that differs by about 1 eV).", "Another structure of this formula, one from the Materials Project in space group C2/m, lies 36 meV per atom below the crystal."]}, "run_times": {"relaxation_and_ground_state": ["The learned potential PET-OMat, first guess at the structure, which DFT may not use (7 atoms): 16 s on 4 vCPUs (AMD EPYC).", "r²SCAN+rVV10 single point (7 atoms, 84 k-points, spin-polarised): 87 s on 4 vCPUs (AMD EPYC).", "r²SCAN+rVV10 single point, 15 runs (spin-polarised, light settings): from 69 s (14 atoms, 192 k-points) to 7.3 min (14 atoms, 168 k-points) on 16 vCPUs (AMD EPYC), summing to 44 min.", "r²SCAN+rVV10 relaxation, 9 runs: from 35 s (7 atoms, 330 k-points, 5 steps) to 3.9 min (14 atoms, 336 k-points, spin-polarised, 11 steps) on 16 vCPUs (AMD EPYC), summing to 16 min.", "r²SCAN+rVV10 single point, 26 runs (light settings): from 12 s (7 atoms, 360 k-points) to 44 s (14 atoms, 180 k-points, spin-polarised) on 16 vCPUs (AMD EPYC), summing to 12 min.", "r²SCAN+rVV10 single point with band energies (14 atoms, 336 k-points, bands at 442 k-points, spin-polarised): 2.5 min on 16 vCPUs (AMD EPYC).", "Together these used 20 vCPU-hours."]}}